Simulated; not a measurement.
{"formula": "TiSi2", "space_group": "Cmcm", "property": "dilute substitutional solute", "of": {"solute": "Ge"}, "method": {"name": "r²SCAN supercell, relaxed in a fixed cell and corrected for its strain", "program": "dft", "known_error": "In pure non-magnetic metals, plain r²SCAN missed 22 measured heats of solution by 0.13 eV on average and up to 0.5, 32 changes of volume by 0.6 Å³ and up to 3.8, with transition metals' the worst, and 18 bindings with a vacancy by 0.07 eV and up to 0.2, and all three heats at saturation were 0.3 to 0.7 eV too high; no compound was checked."}, "notes": ["One atom of Ge took the place of one of Si or Ti in a supercell of 54 atoms that repeats every 9.3 Å, and the atoms were relaxed in the fixed cell. Each of three unlike sites was calculated.", "No site between the atoms was calculated. Each relaxation kept its starting symmetry, so a lower form with less would have been missed. Zero-point motion and the entropy of vibrations are left out.", "An element's sites are numbered in the order in which the structure lists them."], "structure": {"cell": {"a": 3.526, "b": 13.509, "c": 3.567}, "sites": [["Ti", "4c", 0, 0.1032, 0.25], ["Si", "4c", 0, 0.4417, 0.25], ["Si", "4c", 0, 0.7503, 0.25]], "relaxed_in": "r²SCAN", "starting_structure": "a calculated one from the Materials Project"}, "values": {"replaces": "Si", "site": ["Si", "4c", 0, 0.4417, 0.25], "heat_of_solution_from_its_element_eV": 0.27, "chemical_potential_of_the_replaced_atom_for_that_heat_from_its_element_eV": -0.05, "heat_of_solution_at_saturation_eV": 0.27, "change_of_volume_Å3_per_solute_atom": 2.5}, "ground_state": {"method": "r²SCAN", "program": "dft", "energy_above_hull_meV_per_atom": 0, "magnetic_order": "none"}, "notes_on_the_results": {"notes": ["Its heat of solution on Si1 is 0.27 eV, counted from Ge (space group Fd-3m). That is for the growth of the host that favours the solute most, with a chemical potential, counted from the element at 0 K, of −0.05 eV for Si, in equilibrium with solid TiSi from the Materials Project. It would be 0.29 eV on Si2 and 3.64 eV on Ti, in the growth that favours each. None of the compounds of Ge that were calculated would form first in that growth, so the heat at saturation is the same. The higher that is, the less dissolves.", "Relaxing moves the nearest atoms: 2 Si by 0.04 Å outwards on average; 6 Ti by 0.02 Å outwards on average. By the cell's stress and the host's bulk modulus, each atom of Ge would swell the crystal by 2.5 Å³, or 18% of a mean atom's volume. No moment was put on the solute."]}, "run_times": {"this_property": ["Choice of a supercell: 3 s on 16 vCPUs (AMD EPYC).", "r²SCAN single point, 9 runs: from 13 s (6 atoms, 1,800 k-points) to 2.2 min (54 atoms, 200 k-points) on 16 vCPUs, summing to 9.2 min.", "r²SCAN relaxation in a fixed cell, 6 runs (54 atoms, 3×3×3 k-mesh): from 27 s (4 steps) to 38 s (6 steps) on 16 vCPUs (AMD EPYC), summing to 3.0 min.", "Together these used 3.3 vCPU-hours.", "Its runs, timed or not, include those on the perfect crystal, but not any shared ones behind its elements' energies and its competing phases."]}}